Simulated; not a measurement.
{"formula": "NaNiAsO4", "space_group": "R-3", "property": "electronic permittivity and Born charges", "method": {"name": "HSE06 perturbation theory, with the ions held, on the structure from r²SCAN+U (U = 2.4 eV on Ni), in its magnetic order and averaged over that order's domains", "program": "dft", "known_error": "In our tests of HSE06 on 15 magnetic insulators, beside four in which it gave no value or didn't finish, the electronic permittivity was typically 6% from the measured one, and no crystal's mean error was much over 10%, except in two compounds of Eu, whose values were 20 and 51% too high."}, "notes": ["The indices and the reflectance, at normal incidence, hold well below the gap and above the vibrations, and the polarisability is by Clausius and Mossotti's relation. A single permittivity is a mean over directions, and the single index and the reflectance follow from the mean electronic permittivity. The principal indices are listed lowest first, and the birefringence is their spread.", "Tensors have x along a and y in the plane of a and b, and a Born tensor is that of the atom at its site's listed position, with a row for each direction of the field. An element's sites are numbered in the structure's order.", "The structure's stability wasn't tested in HSE06.", "The remaining notes are on the crystal's structure and ground state.", "In our tests on oxides of divalent Mn or Ni, the gap in r²SCAN with a U was mostly too narrow, by up to 1.8 eV.", "r²SCAN+U can choose the wrong magnetic order, or give one to a crystal that really has none."], "structure": {"cell": {"a": 4.955, "c": 26.396}, "sites": [["Na", "6c", 0, 0, 0.2129], ["Ni", "6c", 0, 0, 0.3357], ["As", "6c", 0, 0, 0.0664], ["O", "6c", 0, 0, 0.129], ["O", "18f", -0.0007, 0.3434, 0.3791]], "relaxed_in": "r²SCAN+U (U = 2.4 eV on Ni)", "starting_structure": "a calculated one from the Materials Project"}, "values": {"electronic_permittivity": 2.81, "refractive_index": 1.68, "principal_refractive_indices": [1.615, 1.708, 1.708], "birefringence": 0.093, "reflectance_below_the_gap": 0.064, "electronic_polarisability_Å3_per_formula_unit": 8.42, "electronic_permittivity_tensor": [[2.92, 0, 0], [0, 2.92, 0], [0, 0, 2.61]], "born_charges_e": [{"site": "Na", "mean": 1.16, "tensor": [[1.04, 0.01, 0], [-0.01, 1.04, 0], [0, 0, 1.4]]}, {"site": "Ni", "mean": 2.01, "tensor": [[2.29, -0.01, 0], [0.01, 2.29, 0], [0, 0, 1.47]]}, {"site": "As", "mean": 3.39, "tensor": [[3.47, 0, 0], [0, 3.47, 0], [0, 0, 3.24]]}, {"site": "O1", "mean": -1.53, "tensor": [[-1.16, 0, 0], [0, -1.16, 0], [0, 0, -2.28]]}, {"site": "O2", "mean": -1.68, "tensor": [[-2.26, -0.03, 0.64], [-0.03, -1.49, -0.03], [0.51, -0.03, -1.28]]}]}, "ground_state": {"method": "r²SCAN+U", "program": "dft", "energy_above_hull_meV_per_atom": 0, "magnetic_order": "antiferromagnetic"}, "run_times": {"this_property": ["HSE06 single point (28 atoms, 12 k-points, spin-polarised): 30 s on 16 vCPUs (AMD EPYC).", "HSE06 DFPT permittivity and Born charges with their ground state (28 atoms, 12 k-points, further k-points of its own for the field's response, spin-polarised): 4.5 min on 32 vCPUs (AMD EPYC).", "Together these used 2.6 vCPU-hours."]}}